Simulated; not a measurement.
{"formula": "NiAu6Zn2", "space_group": "C2/m", "property": "optical response and colour of a metal", "method": {"name": "r²SCAN", "program": "dft", "known_error": "In our tests on 21 metals, its reflectance near 633 nm missed the measured one by 4 percentage points in the median, but by 19 to 28 in copper, TiN and AuAl₂, and in an earlier test by 38 in VN."}, "notes": ["The spectrum is that of independent particles, without local fields or spin–orbit coupling. The free electrons' damping isn't calculated, but taken as 0.1 eV. The transitions between bands are smeared by 0.1 eV, and their lifetimes, which would smooth peaks and dips, are left out.", "A reflectance is a flat surface's at normal incidence, and the colour is that of its mirror reflection in daylight. They and ε are means over polarisations. The film is free-standing and has that mean ε, and the sunlight is AM1.5G. The sphere is far smaller than the wavelength, and a value for a range is a mean over photon energy.", "r²SCAN puts the filled d bands of Au too high, so any transitions from them begin too low, in a true metal by some tenths of an eV.", "The lowest plasmon is taken as the first energy at which ε₁ rises through zero with an ε₂ under 2, or under 5 if that zero is sharp."], "values": {"unscreened_plasma_energy_of_free_electrons_eV": 6.4, "least_unscreened_plasma_energy_over_polarisations_eV": 4.86, "polarisation_of_plasmon_and_onset": "in the direction in which the crystal conducts best", "lowest_plasmon_eV": null, "interband_onset_eV": null, "reflectance_percent": {"450 nm": 55, "550 nm": 73, "633 nm": 76, "650 nm": 76}, "permittivity_at_633_nm": {"ε1": -17, "ε2": 14}, "interband_ε2": {"0.5 eV": 114, "0.75 eV": 51, "1 eV": 34, "1.25 eV": 28, "1.5 eV": 24, "2 eV": 13, "3 eV": 7.5, "5 eV": 5.2}, "plasmonic_quality_−ε1/ε2_at_633_nm": 1.2, "colour_CIELAB": {"L*": 88, "a*": -2, "b*": 14, "C*": 14}, "sunlight_absorbed_by_an_opaque_piece_percent": 26, "daylight_through_a_10_nm_film_percent": 33, "width_of_hyperbolic_range_eV": 0.0, "absorption_of_a_small_sphere_in_water_um2_per_um3": {"400 to 700 nm": 24, "700 to 1350 nm": 3.0}, "mean_interband_ε2_from_800_to_2500_nm": 44}, "structure": {"cell": {"a": 8.612, "b": 4.088, "c": 8.424, "beta": 104.65}, "sites": [["Ni", "2a", 0, 0, 0], ["Au", "4i", 0.0015, 0, 0.6876], ["Au", "4i", 0.3331, 0, 0.4423], ["Au", "4i", 0.3372, 0, 0.096], ["Zn", "4i", 0.3356, 0, 0.7819]], "relaxed_in": "r²SCAN", "starting_structure": "a calculated one from the Alexandria database"}, "ground_state": {"method": "r²SCAN", "program": "dft", "energy_above_hull_meV_per_atom": 38, "magnetic_order": "none"}, "notes_on_the_results": {"notes": ["The free electrons' plasma energy is 6.40 eV (7.3 along a, 6.8 along b and 4.9 perpendicular to the ab plane). The plasmon is given for light polarised in the direction in which the crystal conducts best. That polarisation's ε₁ first rises through zero at 6.39 eV, but with an ε₂ of 4.4 that is too damped to count as a plasmon. With such a loss a zero counts only if its width is under a fifth of its energy, and this one's width is more than that energy. That polarisation has no plasmon up to 24 eV.", "For light polarised in the direction in which the crystal conducts best, the ε₂ of the transitions between bands is already over 1 at 0.3 eV, the lowest energy that is looked at, so no onset is given.", "At 633 nm, depending on the polarisation, the reflectance runs from 75 to 77%, a contrast of 2 points.", "The absorption of a small sphere of it in water has no strong, clear peak between 0.5 and 5 eV, but rises to 85 μm² per μm³ by 5 eV. The sphere's plasmon needs ε₁ near −3.5 and a small ε₂.", "From 6.29 eV to 6.75 eV, ε₁ is negative for one polarisation and positive for another, and that is the widest of several such stretches. But to count as hyperbolic it has to be larger in size than ε₂ in both, and no such range is 0.05 eV wide. Within that stretch it comes nearest at 6.57 eV, where ε is −0.09 + 4.1i along b and 0.10 + 4.1i at 36° from a."]}, "run_times": {"this_property": ["r²SCAN single point with independent-particle optics (9 atoms, 450 k-points, 225-point k-mesh for the optics, 129 bands, k·p interpolation between the k-points): 3.6 min on 4 vCPUs (AMD EPYC)."]}}